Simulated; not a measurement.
{"formula": "KZnF3", "space_group": "Pm-3m", "property": "the elastic constants, and the bulk, shear and Young's moduli, in a hybrid", "method": {"name": "small strains in a hybrid, starting from the crystal as relaxed in PBE0", "program": "dft", "run_in": "PBE0", "as_run": ["The DFT code strained the relaxed crystal in PBE0. Its stresses are corrected for a coarse k-mesh by runs of r²SCAN."], "in_general": "The crystal is strained slightly along each independent direction, in the hybrid that relaxed it and its own magnetic order. Each cell's atoms are relaxed on a coarse k-mesh, and r²SCAN's change of stress on a fine one corrects for that, except in a magnetic or correlated insulator, or where a strain nearly closes r²SCAN's gap. The moduli are Hill's means at 0 K. The DFT code relaxes the crystal and each strained cell's atoms, and gives the stresses. Our own scripts combine them and fit the constants."}, "notes": ["The DFT code strained the relaxed crystal in PBE0. Its stresses are corrected for a coarse k-mesh by runs of r²SCAN."], "values": {"bulk_modulus_in_GPa": 78, "shear_modulus_in_GPa": 38, "Young's_modulus_in_GPa": 97}, "structure": {"cell": {"a": 4.076}, "sites": [["K", "1a", 0, 0, 0], ["Zn", "1b", 0.5, 0.5, 0.5], ["F", "3c", 0, 0.5, 0.5]], "relaxed_in": "PBE0", "starting_structure": "a measured one from the Crystallography Open Database"}, "notes_on_the_results": {"notes": ["Elastic constants in GPa (atoms relaxed under strains of about 1%): C₁₁ = 132, C₁₂ = 51.3, C₄₄ = 35.9.", "A polycrystal, by Hill's mean: bulk modulus 78.1 GPa, shear modulus 37.6 GPa, Young's modulus 97.1 GPa, Poisson's ratio 0.29.", "Held at PBE0's lattice and not its own, and with its atoms relaxed, r²SCAN gives a bulk modulus of 76.5 GPa and a shear modulus of 37.6 GPa."]}, "run_times": {"this_calculation": ["r²SCAN relaxation in a fixed cell for the elastic constants, 3 runs (5 atoms, 256 k-points, 1 step): 5 to 6 s each on 4 vCPUs, summing to 16 s.", "PBE0 relaxation in a fixed cell for the elastic constants, 2 runs (5 atoms, 54 k-points, 1 step): 5 to 6 s each on 16 vCPUs (AMD EPYC).", "r²SCAN single point for the elastic constants, 4 runs (5 atoms): from 1 s (54 k-points) to 2 s (256 k-points) on 4 vCPUs (AMD EPYC), summing to 6 s.", "Together these used 4.4 vCPU-minutes."]}}